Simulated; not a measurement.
{"formula": "Ca2SnTe4", "space_group": "Pnma", "property": "Mössbauer parameters", "of": {"nucleus": "119Sn"}, "method": {"name": "r²SCAN+rVV10", "program": "dft", "known_error": "In our tests its isomer shifts missed 27 measured ones by 0.12 mm/s on average, and its splittings were typically a quarter off, and too large for tin(II)."}, "notes": ["The parameters are for atoms at rest. Velocities are for the γ ray of 23.87 keV. The splitting has the sign of eQVzz, for the excited level's tabulated quadrupole moment Q of −132 mb (Stone, IAEA, INDC(NDS)-0833, 2021).", "The isomer shift is against CaSnO₃ or SnO₂, from the density at the nucleus by a straight line that is fitted to the measured shifts of 27 sites. How well it ranks similar crystals hasn't been tested.", "Spin–orbit coupling is left out, which can move the gradients at and beside Sn and Te. In our tests it moved some heavy elements' by next to nothing, and Bi's in Bi₂Se₃ by over half.", "The remaining notes are on the crystal's structure and ground state.", "Without spin–orbit coupling, a narrow gap in r²SCAN+rVV10 of a compound of Sb, Te, Hg or Tl can be too wide as well as too narrow.", "With spin–orbit coupling a gap in r²SCAN+rVV10 is usually too narrow, so it needn't be nearer the real one than the gap without."], "caution": "The crystal's structure or ground state is in some doubt; see the notes after the results.", "values": {"sites": {"Sn": {"isomer_shift_mm_per_s": 1.77, "quadrupole_splitting_mm_per_s": 0.11, "Vzz_1e21_V_per_m2": -1.36, "asymmetry": 0.19, "Vzz_axis": "along c (towards a neighbouring Te)"}}}, "structure": {"cell": {"a": 15.521, "b": 9.131, "c": 7.354}, "sites": [["Ca", "4a", 0, 0, 0], ["Ca", "4c", 0.2314, 0.25, 0.4876], ["Sn", "4c", 0.4104, 0.25, 0.902], ["Te", "4c", 0.0734, 0.25, 0.75], ["Te", "4c", 0.4079, 0.25, 0.2726], ["Te", "8d", 0.1721, 0.5157, 0.2381]], "relaxed_in": "r²SCAN+rVV10", "starting_structure": "a guess, made by putting other elements into another crystal's structure, and relaxing or resizing it with learned potentials"}, "ground_state": {"method": "r²SCAN+rVV10", "program": "dft", "energy_above_hull_meV_per_atom": 62, "magnetic_order": "none"}, "notes_on_the_results": {"notes": ["By Löwdin's projections, Sn's valence shell holds 1.34 s and 2.24 p electrons, of which the p orbital along the axis of Vzz holds 0.75 electrons, and the two across it 0.74 each on average. These counts move charge from anions to cations, so they compare only between sites with like neighbours, and to about 0.03 electron. In our tests an imbalance of under 0.2 electron followed the gradient poorly. In a few test crystals an s electron was worth about +3.6 mm/s of shift, and a p electron −0.4.", "The remaining notes are on the crystal's structure and ground state.", "The ground state's band edges weren't searched for again with spin–orbit coupling, so its gap with that may be too wide."]}, "run_times": {"this_property": ["r²SCAN+rVV10 single point with electric field gradients (28 atoms, 40 k-points): 40 s on 16 vCPUs (Intel Xeon).", "r²SCAN+rVV10 single point (28 atoms, 40 k-points): 62 s on 16 vCPUs (Intel Xeon).", "Together these used 27 vCPU-minutes."]}}